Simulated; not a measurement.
{"material": "amorphous Co₈₇Zr₁₃", "nominal_atomic_percent": {"Co": 87.0, "Zr": 13.0}, "how_its_cells_were_made": "The learned potential PET-OMat-S 1.0 cooled 4 melts of about 100 atoms (starting temperature 1700 to 1900 K) at 13 to 15 K/ps, with its pressure corrected to DFT's, to 45% of their starting temperature, and then to 300 K in a few ps. VASP, in r²SCAN at one k-point, with collinear spin from a ferromagnetic start, then relaxed each glass's atoms and volume at 0 K. So fast a quench leaves more disorder than a real glass has, and the composition may really crystallise or unmix.", "cell": "Number 2 of 4. One cell's values scatter about the glass's.", "atoms_in_the_cell": {"Co": 88, "Zr": 13}, "structure": {"method": "A learned potential's quench, relaxed in r²SCAN by VASP.", "cubic_cell_side_angstrom": 10.752, "positions_angstrom": {"Co": [[1.46, 3.79, 7.6], [6.77, 0.14, 7.83], [5.98, 4.43, 8.22], [8.57, 2.38, 0.69], [6.53, 1.51, 5.6], [10.67, 1.45, 4.84], [4.11, 6.72, 1.0], [0.44, 5.44, 5.4], [9.48, 5.44, 9.81], [0.6, 10.51, 2.84], [8.08, 3.62, 2.78], [10.67, 5.46, 7.77], [1.43, 2.5, 9.61], [2.28, 6.05, 8.09], [7.82, 8.78, 2.72], [2.97, 10.22, 2.58], [3.81, 4.1, 6.98], [6.38, 3.48, 1.1], [8.44, 2.41, 4.72], [5.27, 2.21, 7.89], [1.97, 0.21, 9.13], [2.34, 3.1, 1.03], [8.92, 6.54, 2.52], [4.4, 7.34, 9.22], [9.93, 3.18, 8.8], [0.17, 9.61, 8.0], [9.18, 10.49, 1.18], [9.76, 7.85, 4.51], [0.8, 1.39, 7.2], [8.16, 5.16, 0.85], [9.14, 6.35, 6.21], [9.94, 3.47, 6.38], [3.75, 1.81, 9.91], [2.1, 5.48, 1.36], [8.94, 7.37, 8.33], [5.86, 5.58, 0.16], [4.39, 2.41, 5.52], [4.57, 2.1, 1.37], [4.87, 0.62, 3.83], [6.88, 8.64, 8.66], [9.62, 1.65, 2.71], [3.04, 1.79, 7.59], [8.99, 5.18, 4.28], [5.23, 8.72, 7.01], [8.28, 1.32, 9.42], [4.96, 10.66, 0.9], [6.97, 6.38, 9.2], [0.26, 7.3, 9.23], [3.44, 2.51, 3.29], [8.91, 8.79, 6.53], [7.02, 10.32, 10.57], [0.64, 7.57, 6.81], [2.46, 0.71, 0.76], [3.3, 9.04, 0.29], [2.68, 5.83, 5.68], [1.88, 3.19, 5.43], [4.96, 7.01, 5.06], [4.2, 4.52, 4.51], [1.07, 4.87, 9.9], [4.07, 9.3, 4.97], [8.89, 9.77, 9.11], [6.91, 6.96, 6.85], [10.27, 8.5, 2.38], [4.76, 6.14, 7.29], [6.11, 1.8, 10.14], [2.33, 9.98, 6.94], [4.69, 0.25, 6.44], [5.8, 2.98, 3.47], [4.19, 4.43, 1.99], [0.15, 9.9, 5.64], [2.27, 6.95, 10.37], [2.23, 8.55, 8.76], [10.44, 0.85, 9.32], [7.63, 3.79, 9.76], [7.54, 2.66, 7.58], [3.19, 7.83, 6.77], [7.45, 7.16, 4.57], [0.49, 6.23, 3.15], [0.19, 1.44, 0.72], [3.38, 6.38, 3.3], [0.05, 6.69, 0.77], [10.55, 3.61, 4.0], [9.24, 10.33, 3.97], [5.74, 8.29, 0.11], [2.01, 7.88, 1.89], [8.35, 4.9, 7.81], [1.99, 4.38, 3.41], [1.22, 2.05, 2.84]], "Zr": [[4.98, 8.67, 2.66], [6.8, 9.64, 5.17], [9.08, 0.7, 6.81], [7.05, 0.86, 2.43], [3.8, 4.4, 9.82], [4.53, 10.23, 9.01], [10.53, 4.07, 1.39], [0.63, 9.44, 0.13], [6.71, 4.42, 5.63], [6.29, 5.81, 2.75], [1.76, 8.27, 4.41], [8.4, 7.88, 0.27], [2.4, 0.66, 4.91]]}}, "density": {"method": "The volume that VASP's r²SCAN gave after the learned potential's quench.", "known_error": "Against 31 measured amorphous metals it was 3% high on average, and its root-mean-square error in a change was 9%.", "g_per_cm3": 8.51}}